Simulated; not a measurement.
{"material": "amorphous SiO₂/largely crystalline HfO₂ with an oxide layer of 75% Lu and 25% Sn", "family": "dipole layers between amorphous silica and largely crystalline hafnia", "design": {"dopant": "Sn", "codopant": "Lu", "share": 75}, "added_cations_1e14_per_cm2": {"Lu": 5.44, "Sn": 1.81}, "method": "Learned potentials made this structure. NEP89 quenched the two films, and PET-MAD relaxed them, and then, with every mass set to 25 u, melted the middle of the stack at 5000 K, held it at 3200 K for 4.5 ps, cooled it to 1400 K in 9 ps and then to 100 K, and relaxed it. r²SCAN at 500 eV (PAW, Γ point, dipole correction) then relaxed it for up to 12 steps, towards 0.12 eV/Å. Atoms tagged 0 stayed where the potentials put them, and those tagged 2 moved as one body. The undoped stacks' and crystalline oxides' values were calculated beforehand in the DFT code, with the same PAW files. A threshold shift is the vacuum step of a blank, which is the same stack with a layer of HfO₂, less this stack's.", "check_against_measurements": "This method missed its check: for six elements, differences between mean shifts were 0.32 V off, where 0.25 was allowed and predicting no change gives 0.44. That supports a large change's direction, and not its size. The other quantities are unchecked. No measured shift was compared for Lu. No measured shift was compared for Sn.", "limits": "There is no silicon channel, gate metal or fixed charge, and the layer was put at the interface by hand. The potentials have no explicit long-range electrostatics. PET-MAD's energies favour large dipoles more than r²SCAN's do, so it probably exaggerates differences between layers. The slab's free faces can set its gap. The melt's height is fixed by an assumed volume for each oxide, which the added thickness mostly repeats.", "note": "This is one small glass. Its step scatters from glass to glass by 0.6 to 1.2 V, depending on the layer, so only the mean of many is a prediction. A state's shares are as the DFT code divides it among the atoms, and another division would give other shares.", "zero_of_the_shifts": "The blank only adds HfO₂ to HfO₂, which should shift nothing, yet its vacuum step lies 0.26 ± 0.05 V from that of the stack with no layer, for an unknown cause. So the zero of these shifts is unsure by about that much, and those from the blank were mostly more negative than the measured ones.", "threshold_shift_of_all_cells_V": {"mean": -0.332, "standard_error": 0.072, "cells": 120, "mean_from_the_stack_with_no_layer": -0.061}, "r2SCAN": {"vacuum_step_hafnia_less_silica_eV": -0.399, "slab_gap_eV": 3.392, "highest_filled_state_shares": {"O": 0.95, "Si": 0.0, "Hf": 0.04, "Lu": 0.01, "Sn": 0.0}, "lowest_empty_state_shares": {"O": 0.6, "Si": 0.02, "Hf": 0.04, "Lu": 0.05, "Sn": 0.29}, "threshold_shift_V": -0.617, "largest_force_left_eV_per_angstrom": 0.085, "dopants": {"Lu": {"effective_coordination_number": 5.12, "oxygen_bond_angstrom": 2.203, "share_of_its_oxygens_on_Si": 0.65, "share_of_its_oxygens_on_Hf": 0.35}, "Sn": {"effective_coordination_number": 4.41, "oxygen_bond_angstrom": 2.002, "share_of_its_oxygens_on_Si": 0.25, "share_of_its_oxygens_on_Hf": 0.38}}, "Si_O_Si_bridges": 41, "oxygens_on_one_Si": 14, "O_O_bonds": 0}, "structure_from_the_learned_potentials": {"cell_angstrom": [10.5, 10.5, 29.0], "elements": "O Si O O O Si Si Si Si O O Si O O O O Si O O O O O O Si O Si O O O O O Si O O O O Si O O Si O O Si O Si Si O O O Si Si Si Si O Si Si O Si O O O Si Si O O O O O O O O O O Hf O O O Hf Hf Hf O O O Hf O O O O Hf Hf Hf Hf O Hf Hf O O O O O Hf Hf O O O Hf Hf Hf O O O O O O O Hf O O O O O O O Hf O O Hf Hf Hf O O Hf O O O O Hf O O O O O O Hf Lu O O Lu Sn O O O Lu Lu Sn O O O O O Lu Lu O O O", "tags": "100111011111110000011000110101110111101010111000010100011101000001110001222211122121211111112122112221212221222211121112211212122111221122112212111111111111111111111", "positions_angstrom": [[5.654, 8.991, 12.38], [4.524, 10.298, 5.792], [1.972, 4.996, 6.338], [3.065, 0.091, 9.422], [1.7, 0.538, 11.466], [3.007, 1.074, 10.658], [3.104, 3.962, 6.908], [9.708, 6.391, 15.451], [5.548, 10.129, 11.273], [0.892, 8.815, 10.228], [9.21, 4.777, 11.848], [0.118, 5.292, 11.174], [2.344, 8.534, 12.497], [4.331, 0.747, 11.629], [4.598, 0.019, 7.43], [3.506, 0.895, 5.128], [0.924, 6.164, 6.803], [7.426, 4.479, 6.185], [9.435, 8.549, 8.502], [2.909, 2.583, 10.148], [6.847, 0.543, 11.355], [1.912, 10.171, 6.733], [0.801, 6.593, 8.372], [9.848, 1.529, 6.136], [0.062, 7.262, 14.364], [7.662, 5.438, 11.961], [3.828, 8.836, 5.568], [2.816, 3.229, 13.07], [4.62, 3.964, 6.241], [10.391, 3.274, 14.099], [1.011, 4.407, 10.075], [0.069, 7.696, 9.366], [3.237, 8.404, 8.086], [1.159, 5.396, 12.412], [7.538, 7.008, 12.345], [0.018, 0.686, 15.141], [1.237, 9.377, 11.739], [7.57, 10.186, 7.385], [6.932, 4.454, 12.997], [2.565, 8.672, 6.612], [9.009, 1.765, 12.152], [9.697, 3.078, 6.543], [2.679, 4.799, 12.64], [3.167, 5.632, 13.938], [6.733, 8.117, 13.257], [2.15, 1.126, 6.012], [9.974, 0.565, 7.449], [9.91, 5.659, 6.419], [6.497, 2.114, 6.772], [2.652, 4.178, 9.865], [7.138, 0.727, 6.202], [8.155, 1.344, 10.83], [8.919, 4.444, 6.891], [8.658, 4.427, 8.509], [4.135, 9.626, 8.715], [7.343, 4.126, 9.405], [5.291, 9.409, 9.823], [10.482, 3.553, 15.705], [6.092, 4.233, 8.387], [0.036, 9.776, 12.764], [2.488, 2.455, 6.907], [8.942, 10.105, 8.267], [6.124, 3.7, 6.844], [1.508, 7.546, 6.129], [8.492, 1.073, 5.357], [7.06, 5.284, 10.47], [8.825, 0.332, 9.735], [10.071, 6.68, 10.528], [3.309, 4.565, 8.373], [6.03, 0.002, 5.256], [0.724, 1.404, 5.279], [3.352, 4.954, 11.124], [3.535, 2.665, 22.054], [5.285, 3.781, 22.335], [0.038, 5.192, 21.853], [5.279, 5.152, 23.804], [0.089, 9.364, 18.068], [8.989, 8.131, 18.485], [6.848, 0.224, 19.623], [7.038, 1.198, 23.444], [7.036, 10.442, 21.862], [8.662, 1.199, 19.81], [1.784, 10.402, 23.816], [1.816, 0.646, 16.085], [7.033, 7.916, 22.045], [9.042, 9.174, 20.213], [1.789, 9.327, 20.097], [0.445, 6.928, 18.759], [1.937, 8.072, 17.856], [3.446, 0.175, 19.644], [10.344, 5.344, 19.757], [1.669, 2.782, 18.592], [3.524, 5.192, 21.853], [8.799, 2.613, 18.342], [8.789, 3.78, 22.338], [8.782, 5.155, 23.805], [1.778, 1.478, 20.149], [5.238, 9.267, 20.237], [8.791, 10.403, 23.814], [5.286, 10.403, 23.818], [5.283, 9.033, 22.345], [3.696, 5.191, 19.765], [3.532, 10.441, 21.861], [6.118, 6.898, 17.234], [0.038, 2.665, 22.055], [3.529, 6.443, 23.438], [1.786, 3.783, 22.341], [0.106, 0.115, 19.724], [0.037, 10.443, 21.857], [0.032, 7.917, 22.048], [5.289, 2.345, 23.864], [1.778, 7.596, 23.868], [8.706, 3.922, 20.164], [4.114, 2.317, 15.982], [2.672, 1.094, 17.883], [3.537, 1.196, 23.444], [2.587, 0.838, 14.279], [5.27, 3.954, 20.235], [7.058, 3.968, 17.947], [1.788, 2.345, 23.872], [5.283, 7.593, 23.866], [5.32, 4.509, 15.77], [7.773, 9.044, 14.023], [7.03, 6.446, 23.434], [9.036, 3.016, 16.208], [7.028, 5.191, 21.849], [5.201, 7.988, 18.627], [8.784, 9.033, 22.341], [0.038, 1.194, 23.445], [7.152, 1.405, 17.724], [5.515, 6.426, 19.856], [6.939, 5.028, 19.691], [7.04, 2.666, 22.051], [8.779, 7.595, 23.865], [5.729, 7.31, 14.261], [1.76, 4.315, 20.184], [1.781, 9.033, 22.342], [3.531, 7.916, 22.054], [7.102, 9.074, 18.411], [3.261, 4.088, 18.114], [1.782, 5.153, 23.815], [8.787, 2.346, 23.871], [0.047, 1.509, 18.149], [0.032, 6.447, 23.438], [0.663, 1.458, 13.228], [9.211, 7.584, 16.448], [6.487, 2.105, 14.72], [8.202, 3.026, 13.848], [5.996, 2.665, 16.634], [3.687, 9.252, 18.067], [2.523, 6.695, 16.42], [1.424, 2.973, 16.268], [4.338, 1.963, 13.913], [3.116, 4.625, 16.041], [6.477, 6.06, 15.552], [5.15, 1.206, 19.529], [8.513, 6.378, 19.392], [0.192, 5.18, 15.902], [7.566, 2.671, 10.08], [1.766, 9.142, 15.951], [2.215, 7.551, 14.402], [9.69, 9.252, 14.707], [8.334, 5.61, 14.991], [10.461, 4.002, 18.327], [3.288, 6.94, 18.943]]}, "structure_after_r2SCAN": {"cell_angstrom": [10.5, 10.5, 29.0], "elements": "O Si O O O Si Si Si Si O O Si O O O O Si O O O O O O Si O Si O O O O O Si O O O O Si O O Si O O Si O Si Si O O O Si Si Si Si O Si Si O Si O O O Si Si O O O O O O O O O O Hf O O O Hf Hf Hf O O O Hf O O O O Hf Hf Hf Hf O Hf Hf O O O O O Hf Hf O O O Hf Hf Hf O O O O O O O Hf O O O O O O O Hf O O Hf Hf Hf O O Hf O O O O Hf O O O O O O Hf Lu O O Lu Sn O O O Lu Lu Sn O O O O O Lu Lu O O O", "tags": "100111011111110000011000110101110111101010111000010100011101000001110001222211122121211111112122112221212221222211121112211212122111221122112212111111111111111111111", "positions_angstrom": [[5.576, 8.947, 12.426], [4.524, 10.298, 5.792], [1.972, 4.996, 6.338], [3.066, 0.138, 9.351], [1.63, 0.548, 11.36], [2.969, 1.076, 10.61], [3.104, 3.962, 6.908], [9.6, 6.259, 15.206], [5.481, 10.066, 11.297], [0.929, 8.85, 10.112], [9.215, 4.846, 11.854], [0.133, 5.34, 11.2], [2.392, 8.568, 12.338], [4.254, 0.69, 11.606], [4.598, 0.019, 7.43], [3.506, 0.895, 5.128], [0.924, 6.164, 6.803], [7.426, 4.479, 6.185], [9.435, 8.549, 8.502], [2.899, 2.605, 10.173], [6.756, 0.515, 11.305], [1.912, 10.171, 6.733], [0.801, 6.593, 8.372], [9.848, 1.529, 6.136], [-0.092, 7.171, 14.141], [7.633, 5.445, 11.931], [3.828, 8.836, 5.568], [2.928, 3.391, 13.118], [4.62, 3.964, 6.241], [10.342, 3.252, 13.891], [1.009, 4.428, 10.098], [0.075, 7.704, 9.345], [3.237, 8.404, 8.086], [1.239, 5.477, 12.391], [7.456, 6.987, 12.401], [-0.188, 0.671, 14.957], [1.233, 9.377, 11.633], [7.57, 10.186, 7.385], [6.846, 4.368, 12.808], [2.565, 8.672, 6.612], [8.927, 1.728, 12.083], [9.697, 3.078, 6.543], [2.793, 4.909, 12.563], [3.334, 5.818, 13.764], [6.7, 8.125, 13.313], [2.15, 1.126, 6.012], [9.974, 0.565, 7.449], [9.91, 5.659, 6.419], [6.497, 2.114, 6.772], [2.644, 4.194, 9.852], [7.138, 0.727, 6.202], [8.056, 1.326, 10.783], [8.919, 4.444, 6.891], [8.658, 4.427, 8.509], [4.135, 9.626, 8.715], [7.34, 4.146, 9.4], [5.242, 9.352, 9.845], [10.417, 3.498, 15.496], [6.092, 4.233, 8.387], [0.008, 9.676, 12.65], [2.488, 2.455, 6.907], [8.942, 10.105, 8.267], [6.124, 3.7, 6.844], [1.508, 7.546, 6.129], [8.492, 1.073, 5.357], [7.118, 5.369, 10.401], [8.777, 0.333, 9.716], [10.109, 6.732, 10.548], [3.309, 4.565, 8.373], [6.03, 0.002, 5.256], [0.724, 1.404, 5.279], [3.402, 5.008, 11.036], [3.392, 2.58, 21.738], [5.142, 3.696, 22.019], [-0.104, 5.106, 21.537], [5.136, 5.067, 23.488], [-0.134, 9.272, 17.743], [8.808, 8.017, 18.226], [6.75, 0.136, 19.313], [6.895, 1.113, 23.128], [6.893, 10.356, 21.546], [8.573, 1.123, 19.531], [1.641, 10.317, 23.5], [1.602, 0.601, 15.909], [6.89, 7.83, 21.729], [8.854, 9.12, 19.902], [1.65, 9.218, 19.735], [0.297, 6.832, 18.448], [1.799, 7.988, 17.605], [3.33, 0.089, 19.339], [10.211, 5.256, 19.47], [1.567, 2.715, 18.335], [3.381, 5.107, 21.537], [8.692, 2.542, 18.091], [8.646, 3.695, 22.022], [8.639, 5.07, 23.489], [1.642, 1.38, 19.869], [5.101, 9.196, 19.933], [8.648, 10.317, 23.498], [5.143, 10.318, 23.502], [5.14, 8.948, 22.029], [3.564, 5.116, 19.488], [3.389, 10.356, 21.545], [6.31, 6.47, 17.45], [-0.105, 2.58, 21.74], [3.386, 6.358, 23.122], [1.643, 3.697, 22.025], [-0.034, 0.027, 19.41], [-0.106, 10.358, 21.541], [-0.111, 7.832, 21.732], [5.146, 2.26, 23.548], [1.635, 7.51, 23.552], [8.542, 3.87, 19.832], [4.01, 2.28, 15.826], [2.575, 1.012, 17.625], [3.394, 1.111, 23.128], [2.396, 0.86, 14.127], [5.164, 3.912, 19.879], [7.002, 3.854, 17.648], [1.645, 2.26, 23.556], [5.14, 7.508, 23.55], [5.236, 4.47, 15.618], [7.743, 9.158, 13.91], [6.888, 6.36, 23.118], [8.968, 2.95, 15.973], [6.885, 5.106, 21.533], [5.063, 7.888, 18.429], [8.641, 8.948, 22.025], [-0.105, 1.109, 23.129], [7.064, 1.29, 17.475], [5.307, 6.412, 19.759], [6.78, 5.078, 19.32], [6.897, 2.581, 21.735], [8.636, 7.51, 23.549], [5.844, 7.387, 14.489], [1.631, 4.224, 19.897], [1.638, 8.948, 22.026], [3.388, 7.831, 21.738], [6.931, 8.976, 18.09], [3.118, 4.043, 17.826], [1.639, 5.068, 23.499], [8.644, 2.261, 23.555], [-0.033, 1.404, 17.829], [-0.111, 6.362, 23.122], [0.456, 1.379, 13.061], [8.978, 7.403, 16.196], [6.37, 2.044, 14.565], [8.096, 3.005, 13.775], [5.863, 2.569, 16.474], [3.583, 9.148, 17.766], [2.41, 6.639, 16.174], [1.339, 2.891, 16.047], [4.244, 1.875, 13.788], [3.043, 4.547, 15.746], [6.509, 5.929, 15.591], [5.041, 1.117, 19.222], [8.433, 6.347, 19.279], [0.134, 5.117, 15.704], [7.502, 2.678, 10.06], [1.531, 9.084, 15.7], [2.068, 7.52, 14.193], [9.641, 9.183, 14.651], [8.259, 5.397, 14.781], [10.35, 3.9, 18.054], [3.167, 6.862, 18.661]]}, "run_times": ["melt and quench of 2 cells with the learned potential PET-MAD, 64 runs (165 atoms): 3,863 to 7,156 s each on 4 vCPUs (AMD EPYC).", "r²SCAN relaxation, 128 runs (165 atoms): 141 to 1,082 s each on 16 vCPUs (AMD EPYC, Intel Xeon).", "HSE06 single point, 4 runs (165 atoms): 471 to 678 s each on 16 vCPUs (AMD EPYC)."]}